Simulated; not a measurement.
{"formula": "C10H6Ag2N10O6", "space_group": "C2/c", "property": "effective masses", "method": {"name": "r²SCAN+rVV10 without spin–orbit coupling or phonons, as the bare bands' conductivity masses, averaged over each edge's carriers at 300 K", "program": "The DFT code and BoltzTraP2 26.3.1"}, "notes": ["A carrier's mass is the harmonic mean over directions.", "The distance to the next band is the least at one k-point, among the states within 0.1 eV of the edge.", "A density-of-states mass gives the effective density of states at 300 K, and can lie under the conductivity mass where a band isn't parabolic.", "Values are capped at 50 mₑ. A heavier mass is only rough, and the interpolation's noise can make it far too light.", "Coordinates of k are in the reciprocal axes of the conventional cell.", "The remaining notes are on the crystal's structure and ground state.", "r²SCAN+rVV10 puts Cu's and Ag's filled d levels too high, so such a compound's gap is typically 0.6 to 1.1 eV too narrow, and can close."], "caution": "Some of these results are doubtful; see the notes after them.", "values": {"electron_mass_mₑ": 8.1, "electron_masses_by_direction_mₑ": {"along b": 3.2, "along a": 18, "normal to the ab plane": "over 50"}, "electron_density_of_states_mass_mₑ": 9.8, "effective_density_of_conduction_states_at_300_K_per_cm3": 7.7e+20, "conduction_bottom_at": "zone-boundary point k = (0.5, 0.5, −0.5)", "distance_to_the_next_conduction_band_eV": 0.0, "hole_mass_mₑ": 6.9, "hole_masses_by_direction_mₑ": {"at 16° from a": 4.0, "along b": 7.3, "at 16° from the normal to the ab plane": 22}, "hole_density_of_states_mass_mₑ": 6.1, "effective_density_of_valence_states_at_300_K_per_cm3": 3.8e+20, "valence_top_at": "Γ", "distance_to_the_next_valence_band_eV": 0.0}, "structure": {"cell": {"a": 11.023, "b": 9.008, "c": 15.38, "beta": 103.96}, "sites": [["Ag", "8f", 0.2267, 0.1465, 0.3695], ["C", "8f", 0.0005, 0.2782, 0.0725], ["C", "8f", 0.0014, 0.1287, 0.0347], ["C", "8f", 0.0032, 0.4442, 0.8653], ["C", "8f", 0.1019, 0.3734, 0.0789], ["C", "8f", 0.1033, 0.4602, 0.3705], ["O", "8f", 0.1235, 0.1412, 0.6492], ["O", "8f", 0.1452, 0.0687, 0.2199], ["O", "8f", 0.14, 0.1379, 0.7931], ["N", "8f", 0.0944, 0.0383, 0.4631], ["N", "8f", 0.0964, 0.0935, 0.9983], ["N", "8f", 0.0991, 0.4883, 0.6093], ["N", "8f", 0.1018, 0.3219, 0.4015], ["N", "8f", 0.1355, 0.072, 0.7215], ["H", "8f", 0.0047, 0.3309, 0.8416], ["H", "8f", 0.1853, 0.3379, 0.0594], ["H", "8f", 0.187, 0.4964, 0.3512]], "relaxed_in": "r²SCAN+rVV10", "starting_structure": "a measured one from the Crystallography Open Database"}, "ground_state": {"method": "r²SCAN+rVV10", "program": "dft", "energy_above_hull_meV_per_atom": 545, "magnetic_order": "none"}, "notes_on_the_results": {"notes": ["Electrons, whose edge lies at the zone-boundary point k = (0.5, 0.5, −0.5): 3.20 mₑ along b, 17.7 along a and 780 normal to the ab plane, with a harmonic mean of 8.11. Their density-of-states mass, with all bands and valleys, is 9.77 mₑ. At the edge's own wavevector, the next band lies 0.08 eV higher. Among the states within 0.1 eV of the edge, that vertical distance falls to zero.", "HSE06 puts the conduction bottom at zone-boundary point k = (0.5, 0.5, 0), so the electrons' masses may differ from these.", "The gap of these bands, 0.83 eV, is well under HSE06's with spin–orbit coupling, 1.94, so their edges may be other states than the real ones, or have other shapes."], "on_the_method": {"known_error": "We have no test on bands as narrow as its electrons' and holes', whose masses depend strongly on the functional, and whose real carriers often hop as small polarons."}}, "run_times": {"this_property": ["r²SCAN+rVV10 single point with band energies, 6 runs (68 atoms, 36 k-points): from 15 s (bands at 1 k-point) to 2.0 min (bands at 320 k-points) on 16 vCPUs (AMD EPYC), summing to 6.0 min.", "BoltzTraP2, band interpolation and Boltzmann transport (68 atoms, 8 bands, 281 irreducible k-points): 3 s on 4 vCPUs (Intel Xeon).", "Together these used 97 vCPU-minutes."]}}